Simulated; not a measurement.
{"property": "adsorption energy", "adsorbate": "AsH3", "adsorbate_name": "arsine", "adsorbate_formula": "H3As", "surface": "bare Ta(110)", "series": ["Adsorption of the hydrides of Ge, As, Se and Br on bare Ta(110), changing the element", "Adsorption of the hydrides of group 15 on bare Ta(110), changing the element", "Adsorption of AsH3 on the close-packed faces of bare metals, changing the metal"], "definition": "The energy of the slab with one adsorbate, less those of the relaxed clean slab and the free adsorbate, so that a negative one means binding. It has no zero-point, thermal or spin–orbit term.", "method": "Plane-wave PAW DFT, with a dipole correction and Gaussian smearing of 0.2 eV, extrapolated to none. r²SCAN+rVV10 relaxed the slabs at a cutoff of 570 eV with a shifted 3×3 mesh. rev-vdW-DF2, vdW-DF2 and RPBE each relaxed the lowest structure and its references again, with no search of its own (so a looser form may be lower in it) and with the slab scaled to its own lattice, at 510 eV (570 for vdW-DF2). The free adsorbate is in a box, at Γ with 0.01 eV of smearing. The DFT code's cutoffs are the middle of a smooth edge, and its single points have its search for lower electronic states. The slab's runs have no spin.", "slab": "The slab was cut from the bulk crystal, with 4 atomic layers. The lowest 2 are held at the bulk's places. Its cell has 64 Ta, and one adsorbate on one side, which is 0.81 per nm².", "search": "The learned potential PET-MAD with D3 and another learned potential proposed poses from 208 starts and 48 further moves. DFT took a few steps in 10 trials, and went on to relax 6. The search was for the whole molecule, and didn't look for its reactions, whose products may lie much lower. Starts were put in contact, so a barrier may lie between the gas and a structure here.", "known_errors": "Against 21 measured energies of atoms, CH₃, CO and NO on late transition metals, most at a higher coverage than ours, r²SCAN+rVV10 failed our check. It missed them by 0.55 eV on average (23% of their mean), always binding too strongly, and changes between like cases by 0.14 eV (38%). The other methods' errors in the energies were 20% in rev-vdW-DF2, 8% in vdW-DF2 and 8% in RPBE. For CO and NO alone r²SCAN+rVV10's error was 51%, and it put CO on another site on 4 of 5 metals where it is measured on top. None of those adsorbates had As. Against the RPA on its own structures, on Cu, Ru, Mo and TiN, r²SCAN+rVV10 bound molecules more strongly by 0.42 eV on average (44%, in 38 cases), and atoms and radicals by 0.45 eV (12%, in 17). rev-vdW-DF2 did so by 21% and 13%. In 70 random cases, two searches that were at least as thorough as this one differed by over 0.05 eV in five (by up to 1.2 eV, or about 50%), and in a sixth only one of them found a minimum with the molecule whole. So a lower structure is missed in a few per cent or more. In 25 cases, 1.3 to 2 times the area moved the energy by 0.02 eV on average (1%), and 0.19 at most. On ten metallic faces two more held layers moved CO's and O's energies by 0.06 eV on average (2%), and by 0.13 at most.", "outcome": "No start stayed whole when DFT relaxed it, even one that began with no bond to the surface, so there is no value for the whole adsorbate. The rest is for the lowest product of those starts or of the same at other sites, which needn't be the lowest that there is.", "energy_of_that_product_eV": {"r²SCAN+rVV10": -6.41, "rev-vdW-DF2": -5.61, "vdW-DF2": -4.78, "RPBE": -5.09}, "agreement": "The 4 functionals agree on the sign. They span 1.63 eV, or 25% of r²SCAN+rVV10's value.", "in_r²SCAN+rVV10": {"geometry": {"about": "A bond here is a distance within 0.4 Å of the sum of two covalent radii, or 0.3 Å with H.", "binding": "It is split into As (bonded to the surface's Ta) and 3 × H (bonded to the surface's Ta). Within the adsorbate 3 As–H bonds opened.", "bonds_to_the_surface": {"adsorbate As (which had bonds to 3 H) to surface Ta": {"ang": [2.53, 2.54, 2.87, 2.92], "bond_index_ICOBI": [0.79, 0.76, 0.4, 0.37]}, "adsorbate H (which had bonds to 1 As) to surface Ta": {"ang": [1.99, 2.0, 2.0, 2.01, 2.02, 2.03, 2.04, 2.05, 2.06], "bond_index_ICOBI": [0.25, 0.25, 0.24, 0.26, 0.25, 0.25, 0.24, 0.24, 0.23]}}, "height_of_its_lowest_As_over_the_outermost_Ta_ang": 1.83, "largest_move_in_the_slab_but_for_H_ang": {"Ta": 0.16}, "shortest_distance_to_its_periodic_images_ang": 7.34}, "rVV10's_term_within_the_whole_eV": -0.29, "bader_charges_e": {"net_on_the_adsorbate's_atoms": -2.81, "at_its_closest_bonds_before_and_after": {"adsorbate As (which had bonds to 3 H)": [0.75, -0.98], "adsorbate H (which had bonds to 1 As)": [-0.25, -0.61], "surface Ta": [-0.13, 0.45]}}, "dipole_of_the_free_adsorbate_debye": 0.24, "work_function_clean_and_covered_eV": [4.98, 4.98], "d_band_centre_of_the_clean_site_from_the_fermi_level_eV": {"Ta": 1.24}, "other_relaxed_structures": [{"binding": "It is split into As (bonded to the surface's Ta) and 3 × H (bonded to the surface's Ta). Within the adsorbate 3 As–H bonds opened.", "energy_from_the_same_zero_eV": -5.71}], "structure": {"about": "In Å, from the slab's nearest atom, with z along the outward normal.", "cell_ang": [[11.41, 0.0, 0.0], [-3.803, 10.757, 0.0], [0.0, 0.0, 24.0]], "adsorbate": ["As 2.90 -4.04 1.85", "H 1.38 -0.90 1.11", "H 4.40 0.95 1.09", "H 5.50 -1.73 1.06"], "nearest_atoms_of_the_slab": ["Ta 0.00 0.00 0.00", "Ta 5.77 -0.02 0.02", "Ta 6.83 -2.75 -0.02", "Ta 3.98 -2.61 0.08", "Ta 2.86 0.05 0.08", "Ta 4.80 2.65 0.03", "Ta 1.07 -2.68 0.11", "Ta 1.89 -5.47 0.02", "Ta 4.79 -5.36 0.07", "Ta 1.94 2.73 -0.01", "Ta 3.86 1.34 -2.23", "Ta 4.83 -1.34 -2.25", "Ta 1.97 -1.35 -2.22", "Ta 8.62 -0.01 0.01", "Ta -1.79 -2.69 0.02", "Ta 7.65 2.67 -0.02"]}}, "as_the_other_functionals_relaxed_it": {"rev-vdW-DF2": {"lattice_longer_by_percent": 0.2, "bond_from_its_As_to_Ta_ang": 2.55}, "vdW-DF2": {"lattice_longer_by_percent": 2.7, "bond_from_its_As_to_Ta_ang": 2.61}, "RPBE": {"lattice_longer_by_percent": 1.4, "bond_from_its_As_to_Ta_ang": 2.57}}, "orbital_levels_from_the_vacuum_eV": {"about": "An empty level within 1.2 eV of the vacuum is left out.", "r²SCAN+rVV10": {"free_adsorbate": {"highest_filled": -7.06}}}, "runs_below": "They are those on the slab with its adsorbate, and any that ran out of memory. The references' had like inputs, and are left out with their warnings. The first steps were stopped after six on purpose, which the DFT code can call a failure.", "run_times": ["relaxations with a learned potential, and not DFT (68 atoms): 28 s on one shared H100.", "search for poses with the learned potential PET-MAD-S 1.6.0 and D3 (68 atoms): 512 s on 16 vCPUs (AMD EPYC).", "run in the DFT code that needed more memory, 14 runs: 139 to 841 s each on 8 vCPUs (AMD EPYC, Intel Xeon).", "r²SCAN+rVV10 first steps from several poses in the DFT code, 4 runs (68 atoms): 1,037 to 2,134 s each on 16 vCPUs (Intel Xeon).", "r²SCAN+rVV10 relaxation, 5 runs (68 atoms): 236 to 4,662 s each on 16 vCPUs (AMD EPYC, Intel Xeon).", "r²SCAN+rVV10 single point (68 atoms): 1,067 s on 16 vCPUs (Intel Xeon).", "r²SCAN+rVV10 single point (68 atoms): 625 s on 8 vCPUs (AMD EPYC).", "rev-vdW-DF2 relaxation (68 atoms): 554 s on 8 vCPUs (Intel Xeon).", "rev-vdW-DF2 single point (68 atoms): 318 s on 8 vCPUs (Intel Xeon).", "vdW-DF2 relaxation (68 atoms): 256 s on 16 vCPUs (AMD EPYC).", "vdW-DF2 single point (68 atoms): 402 s on 8 vCPUs (Intel Xeon).", "RPBE relaxation (68 atoms): 340 s on 8 vCPUs (Intel Xeon).", "RPBE single point (68 atoms): 301 s on 8 vCPUs (Intel Xeon)."]}